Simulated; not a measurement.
{"formula": "Ag8GeS6", "space_group": "Pna2_1", "property": "relaxed structure and formation energy", "method": {"name": "r²SCAN", "program": "dft", "known_error": "On compounds other than oxides and halides in our tests, it missed measured formation enthalpies by 0.06 eV per atom and volumes by 1.6% on average. Its competing phases and elements may have used any of our builds. Put on one zero, their energies agreed within 0.13 meV per atom in nine of ten, but about one magnetic run in fifty ended in another state."}, "notes": ["The hull is built from a list of measured and predicted phases of these elements, in the same method. Most of those were relaxed by a learned potential and then loosely by DFT, which in a few left the potential's cell as it was.", "In our tests the cohesive energies of 22 transition metals missed by 0.4 eV per atom on average, and a compound carries its elements' errors in proportion.", "A label such as Ag1 counts that element's sites, in the structure's order.", "The formation energy is relative to fcc Ag, diamond Ge and orthorhombic S₈.", "r²SCAN puts Cu's and Ag's filled d levels too high, so such a compound's gap is typically 0.6 to 1.1 eV too narrow, and can close."], "structure": {"cell": {"a": 15.187, "b": 7.489, "c": 10.618}, "sites": [["Ag", "4a", 0.0137, 0.0175, 0], ["Ag", "4a", 0.059, 0.2337, 0.2236], ["Ag", "4a", 0.0683, 0.5725, 0.9048], ["Ag", "4a", 0.0911, 0.6064, 0.5825], ["Ag", "4a", 0.1324, 0.2698, 0.7582], ["Ag", "4a", 0.2234, 0.0057, 0.9714], ["Ag", "4a", 0.2305, 0.8765, 0.5755], ["Ag", "4a", 0.2407, 0.6353, 0.7945], ["Ge", "4a", 0.1234, 0.7317, 0.2372], ["S", "4a", 0.004, 0.7274, 0.1164], ["S", "4a", 0.1139, 0.8259, 0.7549], ["S", "4a", 0.1204, 0.2709, -0.0056], ["S", "4a", 0.1217, 0.4942, 0.3631], ["S", "4a", 0.1276, 0.9727, 0.3612], ["S", "4a", 0.2402, 0.7286, 0.1125]], "relaxed_in": "r²SCAN", "before_relaxation": {"source": "a measured one from the Crystallography Open Database", "space_group": "Pna2_1", "cell": {"a": 15.149, "b": 7.476, "c": 10.589}, "sites": [["Ag", "4a", 0.0169, 0.0104, 0], ["Ag", "4a", 0.0622, 0.2257, 0.2348], ["Ag", "4a", 0.0677, 0.5617, 0.9165], ["Ag", "4a", 0.0813, 0.5908, 0.5939], ["Ag", "4a", 0.127, 0.2231, 0.7741], ["Ag", "4a", 0.2237, 0, 0.9797], ["Ag", "4a", 0.2273, 0.8842, 0.5822], ["Ag", "4a", 0.2412, 0.6277, 0.8034], ["Ge", "4a", 0.1243, 0.7285, 0.2495], ["S", "4a", 0.0046, 0.73, 0.1295], ["S", "4a", 0.1136, 0.8131, 0.763], ["S", "4a", 0.1224, 0.2668, 0.009], ["S", "4a", 0.1225, 0.49, 0.3725], ["S", "4a", 0.1274, 0.9684, 0.3741], ["S", "4a", 0.2418, 0.7335, 0.1275]]}}, "values": {"formation_energy_eV_per_atom": -0.225, "energy_above_hull_meV_per_atom": 0, "cohesive_energy_eV_per_atom": 3.2, "band_gap_eV": 0.95, "gap_is_direct": true, "least_direct_gap_eV": 0.95, "density_g_per_cm3": 6.2, "volume_Å3_per_atom": 20.13, "magnetic_order": "none", "dimensions_of_bonding": 3, "is_polar": true, "nearest_neighbours_Å": {"Ge–S": 2.21, "Ag–S": 2.43}, "neighbours": {"Ag1 and Ag6": "4 S (3 at 2.50 to 2.62 and 1 at 3.14 to 3.34 Å) and 3 Ag at 2.95 to 3.35 Å [AgS₄, with angles of 87 to 135°; more S from 3.53 Å]", "Ag2": "4 S at 2.62 to 2.68 Å and 4 Ag at 2.95 to 3.22 Å [AgS₄ tetrahedron, angles 95 to 119°]", "Ag3 and Ag7": "4 S at 2.55 to 2.96 Å and 3 Ag at 2.91 to 3.09 Å [AgS₄, with angles of 81 to 143°]", "Ag4": "3 S (1 at 2.49, 1 at 2.52 and 1 at 2.91 Å, the nearest two 151° apart) and 5 Ag at 2.93 to 3.21 Å [1 more S at 3.47 Å]", "Ag5": "4 S (3 at 2.50 to 2.56 and 1 at 3.34 Å) and 4 Ag at 2.92 to 3.31 Å", "Ag8": "2 S at 2.43 and 2.45 Å (171° apart) and 5 Ag at 2.91 to 3.22 Å", "Ge": "4 S (1 at 2.21, 1 at 2.22 and 2 at 2.23 Å) [GeS₄ tetrahedron]", "S1 and S5": "1 Ge at 2.22 to 2.23 Å and 4 Ag at 2.45 to 2.91 Å", "S2": "8 Ag (5 at 2.43 to 2.68 and 3 at 3.14 to 3.34 Å)", "S3": "6 Ag at 2.50 to 2.62 Å", "S4": "1 Ge at 2.23 Å and 4 Ag (3 at 2.52 to 2.63 and 1 at 2.96 Å)", "S6": "1 Ge at 2.21 Å and 3 Ag (1 at 2.50, 1 at 2.57 and 1 at 2.70 Å)"}, "shortest_distances_of_other_pairs_Å": {"Ag–Ge": 3.7}, "lowest_mixture_of_other_formulas": [{"formula": "Ag10Ge3S11", "space_group": "P-1", "share_of_atoms": 0.533, "formation_energy_eV_per_atom": -0.268, "structure_is_by_analogy": true}, {"formula": "Ag2S", "space_group": "Cmcm", "share_of_atoms": 0.467, "formation_energy_eV_per_atom": -0.125, "structure_is_from": "the Materials Project"}], "energy_above_that_mixture_meV_per_atom": -23}, "measured": ["Measured at an unlisted temperature: a = 15.149 Å, b = 7.476 Å and c = 10.589 Å (Eulenberger, Monatshefte für Chemie - Chemical Monthly, 1977; COD 9009692). The relaxed volume is 0.7% larger. In the measured cell, the relaxed fractional coordinates put the farthest atom 0.36 Å from its measured place. One Ag atom's 3 nearest Ag in the measured crystal lie at a mean of 3.10 Å, and in the relaxed one the same atoms lie at a mean of 2.98 Å. Either the calculation or the measurement may be at fault, since published coordinates are often much less sure than the cell.", "The measured enthalpy of formation is −0.199 eV per atom, at 298 K, by electromotive force measurements, taken here to be of the form with space group Pna2_1 (Yusibov et al., 2013).", "The measured hardness is 1.08 GPa, an intrinsic hardness, corrected for the effect of load, by microindentation, on a single crystal (Pogodin et al., 2024).", "The measured Debye temperature is 176 K, from the speeds of sound, on a polycrystal (Bustamante et al., arXiv:2510.23133, 2025).", "The measured thermal conductivity of the lattice is 0.266 ± 0.05 W/(m K), at 300 K (Bustamante et al., Journal of Materials Chemistry A, 2026).", "A measured enthalpy of formation is usually for about 298 K, and from the elements in their standard states. It includes zero-point motion and the heat that the compound and its elements take up from 0 K, which a calculated formation energy leaves out.", "Measured: band gap 1.39 eV (single crystal, photocurrent quantum yield spectra).", "Measured: band gap 1.4 eV (single crystal).", "Measured: density 6.21 g/cm³ (argyrodite, 298 K, directly measured, below X-ray density).", "Measured: density 6.3 g/cm³ (theoretical density from lattice parameters).", "Measured: formation enthalpy -310 kJ/mol (298 K, EMF).", "Measured: volume 19.99 Å³/atom (diffraction)."], "notes_on_the_results": {"notes": ["DFT reaches this structure both by itself and after a learned potential has taken the relaxation's first steps. No distortion of lower symmetry was looked for, except any that an order of spins or orbitals brings, so the crystal may be unstable against one.", "Through its 2 to 4 S, each Ag shares edges with 0 to 4 Ag, and corners with 10 to 15 Ag (Ag–S–Ag 70 to 162°) and 1 to 2 Ge. Through its 4 S, Ge shares corners with 15 Ag.", "Learned potentials relaxed some other structures of this formula and put them higher, and DFT didn't calculate them. The nearest is in space group P1, and is estimated to lie about 65 meV per atom higher.", "The relaxed crystal is itself among the listed phases, one from the Materials Project, and the Materials Project or the COD lists a sample in its space group.", "No moments survive from a start with parallel spins.", "The band gap is direct, at Γ."]}, "run_times": {"relaxation_and_ground_state": ["The learned potential PET-MAD, first guess at the structure, which DFT may not use (60 atoms): 21 s on 4 vCPUs (AMD EPYC).", "r²SCAN single point, 5 runs (60 atoms): from 53 s (36 k-points) to 88 s (12 k-points, spin-polarised) on 16 vCPUs, summing to 5.8 min.", "r²SCAN relaxation, 2 runs (60 atoms): 56 s (12 k-points, 6 steps) and 80 s (16 k-points, 7 steps) on 16 vCPUs (AMD EPYC).", "r²SCAN single point with band energies, 2 runs (60 atoms, 24 k-points): 42 s (bands at 4 k-points) and 2.9 min (bands at 58 k-points) on 16 vCPUs (AMD EPYC).", "Together these used 3.1 vCPU-hours."]}}